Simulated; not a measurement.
{"formula": "Na3Sn2ClF6", "space_group": "R-3c", "property": "relaxed structure and ground state", "method": {"name": "PBEsol", "program": "dft", "in_general": "The crystal is relaxed with density functional theory in a plane-wave PAW code, using PBEsol, a GGA functional, with spin. DFT starts from a learned potential's guess (PET-MAD or PET-OMat) where that lies near the starting structure, and from the starting structure too where the guess goes far. A few collinear magnetic orders are tried wherever a moment survives, and the relaxation keeps the starting symmetry unless such an order lowers it. All this is at 0 K, for perfectly ordered crystals, without zero-point energy, spin–orbit coupling, a Hubbard U or long-range dispersion forces."}, "structure": {"cell": {"a": 5.716, "c": 43.023}, "sites": [["Na", "6b", 0, 0, 0], ["Na", "12c", 0, 0, 0.1845], ["Sn", "12c", 0, 0, 0.1074], ["Cl", "6a", 0, 0, 0.25], ["F", "36f", 0.0414, 0.4169, 0.3063]], "relaxed_in": "PBEsol", "starting_structure": "a calculated one from the Materials Cloud three-dimensional crystals database, as copied in the data set Massive Atomic Diversity", "before_relaxation": {"space_group": "R-3c", "cell": {"a": 5.726, "c": 43.025}, "sites": [["Na", "6b", 0, 0, 0], ["Na", "12c", 0, 0, 0.1845], ["Sn", "12c", 0, 0, 0.1072], ["Cl", "6a", 0, 0, 0.25], ["F", "36f", 0.0418, 0.4178, 0.3062]]}}, "values": {"volume_Å3_per_atom": 16.91, "density_g_per_cm3": 3.73, "formation_energy_eV_per_atom": -2.365, "band_gap_eV": 3.13, "least_direct_gap_eV": 3.37, "magnetic_order": "none"}, "notes_on_the_results": {"notes": ["Relaxed Na₃Sn₂ClF₆: space group R-3c, 24 atoms in the primitive cell, 16.91 Å³ per atom, 3.73 g/cm³", "Neighbours: Na1 has 6 F at 2.27 Å [NaF₆ octahedron, angles 84 to 96°]. Na2 has 6 F (3 at 2.31 and 3 at 2.48 Å) and 1 Cl at 2.82 Å. Sn has 3 F at 2.09 Å [SnF₃ trigonal pyramid]. Cl has 2 Na at 2.82 Å (180° apart). F has 1 Sn at 2.09 Å and 3 Na (1 at 2.27, 1 at 2.31 and 1 at 2.48 Å). The shortest Na–Sn distance is 3.32 Å, Na–Na 3.39 Å and Sn–Sn 3.90 Å.", "Formation energy: −2.365 eV per atom, from bcc Na (space group Im-3m), white Sn (space group I4_1/amd; PBEsol puts this form 26 meV per atom lower than grey Sn), Cl₂ molecules and F₂ molecules.", "Magnetism: no moments survive from a start with parallel spins.", "Band gap (PBEsol): 3.13 eV, indirect, from the zone-boundary point k = (0, 0.5, 1) to a point near k = (0.32, 0.33, 1.12). The least direct gap is 3.37 eV, at a point near k = (0.27, 0.35, 1.21). Here k is in the reciprocal axes of the conventional cell."]}, "run_times": {"this_calculation": ["The learned potential PET-MAD, first guess at the structure, which DFT may not use (24 atoms): 10 s on 4 vCPUs (Intel Xeon).", "PBEsol single point, 2 runs (24 atoms): 10 s (98 k-points) and 13 s (32 k-points, spin-polarised) on 4 vCPUs (AMD EPYC).", "PBEsol relaxation (24 atoms, 32 k-points, 6 steps): 14 s on 4 vCPUs (AMD EPYC).", "PBEsol single point with band energies, 2 runs (24 atoms, 32 k-points): 7 s (bands at 43 k-points) and 10 s (bands at 42 k-points) on 16 vCPUs (AMD EPYC).", "PBEsol single point with band energies, 2 runs (24 atoms, 32 k-points): 10 s (bands at 21 k-points) and 13 s (bands at 34 k-points) on 4 vCPUs (AMD EPYC).", "Together these used 9.2 vCPU-minutes."]}}